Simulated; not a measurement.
{"formula": "Cs2TeI4Br2", "space_group": "I4/mmm", "property": "Bader charges", "method": {"name": "r²SCAN+rVV10, with Bader's analysis of the density", "program": "our DFT code", "known_error": "In our tests on over 100 crystals, our DFT code's and VASP's mean charges of an element differed by 0.01 e in the median, and by about 0.3 e at most, in perchlorates, where our DFT code's match a calculation with all the electrons."}, "notes": ["A Bader charge is not an oxidation state: in a salt it's usually smaller, and in an alloy it also counts how the atoms share the space.", "Our own script averages the atoms' charges, and gives any maximum of the density on a bond between two like atoms of a non-metal or metalloid to those atoms.", "The values leave out spin–orbit coupling.", "The remaining notes are on the crystal's structure and ground state.", "The gap of a halide in r²SCAN+rVV10 is typically 25 to 35% too narrow, by our tests.", "With spin–orbit coupling a gap in r²SCAN+rVV10 is usually too narrow, so it needn't be nearer the real one than the gap without."], "structure": {"cell": {"a": 8.169, "c": 11.219}, "sites": [["Cs", "4d", 0, 0.5, 0.25], ["Te", "2a", 0, 0, 0], ["I", "8h", 0.2547, 0.2547, 0], ["Br", "4e", 0, 0, 0.2426]], "relaxed_in": "r²SCAN+rVV10", "starting_structure": "a calculated one from the Open Quantum Materials Database"}, "values": {"mean_charges_e": {"Cs": 0.85, "Te": 1.08, "I": -0.42, "Br": -0.54}, "mean_basin_volumes_Å3": {"Cs": 40.0, "Te": 21.6, "I": 48.2, "Br": 40.1}}, "ground_state": {"method": "r²SCAN+rVV10", "program": "our DFT code", "energy_above_hull_meV_per_atom": 8, "magnetic_order": "none"}, "notes_on_the_results": {"notes": ["The remaining notes are on the crystal's structure and ground state.", "The crystal's relaxation began in space group I4/m with 9 atoms in the primitive cell, and ended within 0.03 Å of the higher symmetry of space group I4/mmm."]}, "run_times": {"this_property": ["Our DFT code, r²SCAN+rVV10 single point with Bader charges (9 atoms, 5×5×5 k-mesh): 43 s on 4 vCPUs (Intel Xeon)."]}}